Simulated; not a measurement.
{"formula": "Sr3Th3PuN8", "space_group": "R-3m", "property": "refractive index and optical absorption", "method": {"name": "r²SCAN by independent particles, moved to HSE06's gap, without excitons, local fields, phonons or spin–orbit coupling", "program": "dft", "known_error": "We have no test on magnets, and in our tests on 54 other crystals with direct gaps over 1.2 eV, it missed the refractive index measured below the gap by 3% on average."}, "notes": ["Spin–orbit coupling, which is left out, splits a partly filled f shell, and may change the gap and this spectrum markedly.", "The onsets share the error of HSE06's gap. We have no test on such magnets, and in our tests on four magnetic dioxides of actinides HSE06 missed the measured gap by 0.3 eV on average.", "The remaining notes are on the crystal's structure and ground state.", "A partly filled 5f shell has several states in r²SCAN, and a calculation can end in one that is up to 0.1 eV per atom above the lowest, with another gap and another ranking of the magnetic orders.", "r²SCAN puts the filled 5f levels of plutonium too high and the empty ones too low, so the real gap may be much wider than r²SCAN's.", "r²SCAN can choose the wrong magnetic order, or give one to a crystal that really has none."], "caution": "Some of these results are doubtful; see the notes after them.", "values": {"refractive_index_at_long_wavelengths": 2.47, "electronic_permittivity": 6.09, "refractive_index_at_589_nm": 2.67, "refractive_index_at_589_nm_by_polarisation": {"across c": 2.78, "along c": 2.44}, "birefringence_at_long_wavelengths": 0.262, "birefringence_at_589_nm": 0.369, "abbe_number": null, "onset_of_direct_absorption_at_1_per_μm_eV": 2.42, "onset_above_band_gap_eV": 0.71, "onset_of_direct_absorption_at_10_per_μm_eV": 2.82, "direct_absorption_at_589_nm_per_μm": 0.016, "efficiency_of_an_ideal_solar_cell_0.5_μm_thick_by_direct_absorption_percent": 10.0}, "structure": {"cell": {"a": 7.303, "c": 18.101}, "sites": [["Sr", "9d", 0.5, 0, 0.5], ["Th", "9e", 0.5, 0, 0], ["Pu", "3a", 0, 0, 0], ["N", "6c", 0, 0, 0.2623], ["N", "18h", 0.1498, 0.8502, 0.0618]], "relaxed_in": "r²SCAN", "starting_structure": "a calculated one from the Alexandria database"}, "ground_state": {"method": "r²SCAN", "program": "dft", "energy_above_hull_meV_per_atom": 73, "magnetic_order": "antiferromagnetic"}, "notes_on_the_results": {"notes": ["Every transition is moved up by 1.22 eV, which makes the least direct gap 2.08 eV, as in HSE06. The band gap in HSE06 is 1.71 eV, and without phonons nothing is absorbed between the two.", "The transition across r²SCAN's least direct gap is forbidden or nearly so: its Kane energy 2|p|²/m is under 0.01 eV. The first transition at that point whose mean Kane energy is 1 eV or more lies 1.86 eV higher.", "Direct absorption that is under 1 per μm, but can still matter in a thick piece, begins at the least direct gap of 2.08 eV.", "Some polarisation reaches 1 per μm at 2.25 eV, and at 2.78 eV all of them do, a spread of 0.53 eV. By axis, it is first reached at 2.40 eV across c and 2.31 eV along c. In between, the strongest absorption falls back to 1.3 per μm, at 2.69 eV.", "Up to 9 eV, the mean ε₂, smoothed by 0.1 eV, has a peak of 5.5 at 5.9 eV.", "Light of 589 nm lies above the direct gap, so the index there is the real part of a complex one, which we haven't tested and which can change fast with the wavelength. The mean index rises by 0.1916 from 656 to 486 nm, for an Abbe number of 8.7, which doesn't count, since the crystal absorbs at or near those wavelengths.", "Sunlight (AM1.5G) offers 22.3 mA/cm² above the band gap of 1.71 eV, of which a film 500 nm thick on a mirror, with no reflection at its front, absorbs 7.9 by direct transitions. With only the radiative loss of a perfect absorber with that gap, a film's efficiency would be 10.0%. With so indirect a gap a real film also absorbs with a phonon's help, as silicon does, and could be far more efficient. That is as uncertain as the absorption near the edge.", "The shift exceeds the gap that it corrects, so the strength of the absorption near the edge is uncertain. Where that absorption is strong, the index is uncertain too, even at long wavelengths. In a magnet one shift for all transitions is crude, and those within an ion's own shell, which colour many such crystals, are missing. Its magnetic order, with its orbitals, has less symmetry than the given structure, and so adds to any difference between polarisations. Domains, or warmth, would average that part out. With Pu, spin–orbit coupling could lower the edge by anything from almost nothing to about 1.2 eV, and no value from this spectrum is corrected for that. If p, d or f levels of Pu form a band edge, spin–orbit coupling mixes them, which can brighten a weak or forbidden transition, though not one that parity forbids, and can shrink the spread between polarisations. r²SCAN misplaces the f levels of Pu, so the transitions from or to them are unreliable.", "The order of its spins splits polarisations that the given structure makes alike, so the spread of the onsets is unsure, and the birefringence may owe something to that order.", "The remaining notes are on the crystal's structure and ground state.", "The ground state's moments on plutonium are the spins alone, without the orbital moments that spin–orbit coupling brings. The real moments on plutonium, and their order, may be quite different, or they may vanish.", "In its magnetic order, a distortion strains the crystal by up to 0.6% and shifts atoms by up to 0.06 Å, which is averaged out in the structure that is given."]}, "run_times": {"this_property": ["HSE06 single point with band energies (30 atoms, 18 k-points, bands at 6 k-points, spin-polarised): 24 min on 16 vCPUs (Intel Xeon).", "PBEsol+U single point, 2 runs (30 atoms, 4 k-points, spin-polarised): 23 to 28 s each on 4 vCPUs (Intel Xeon).", "PBEsol+U search for the lowest filling of the orbitals (30 atoms, 4 k-points, spin-polarised, light settings): 5.1 min on 4 vCPUs (Intel Xeon).", "HSE06 single point (30 atoms, 18 k-points, spin-polarised): 15 min on 16 vCPUs (Intel Xeon).", "r²SCAN single point with independent-particle optics, 2 runs (30 atoms, 100 k-points, spin-polarised): 45 s (1 k-point for the optics, 167 empty bands) and 93 min (235 empty bands, k·p interpolation between the k-points) on 16 vCPUs.", "Together these used 36 vCPU-hours."]}}